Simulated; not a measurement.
{"formula": "NiFe2Se4", "space_group": "Cm", "property": "orbital make-up of the electronic states", "method": {"name": "r²SCAN, with Löwdin's projections of the states", "program": "our DFT code", "known_error": "In our tests on 61 crystals, our DFT code and VASP agreed within 0.05 eV on a centre and 1 point on a share nine times in ten, but another choice of orbitals often changes a share by 10 to 60% of itself, and typically moves a centre by 0.1 eV, or by 0.3 for an early metal's d and 0.7 for a metal's p."}, "notes": ["Our DFT code projects the states on free atoms' orbitals, made orthogonal by Löwdin's method, and our own script averages over energy, so counts and shares are approximate.", "A shell's centre is the mean energy of the middle 80% of its filled states, over all its element's atoms, and its marks are the means around their 10% and 90% points. Its count includes its share of the bonds, so a formally empty shell has one too.", "Energies are from the Fermi level, and states are counted down to −12 eV, or −17 for Se 4p. A shell may have gaps between its marks, so its centre is a mean and needn't be a level. Weight in a distant band can pull a mark far out, and the centre too.", "Densities of states are of both spins, and are converged to about 5%, except beside narrow peaks and in dips. Those at the Fermi level are averaged over about 0.1 eV, so beside a steep edge they take in its tail.", "The rest of the states lies in shells that aren't named, such as most elements' outer s, or in no orbital, as between the atoms. Most metals' empty p shells aren't projected on, so their neighbours' counts and shares take in part of that weight.", "These states are calculated without spin–orbit coupling, which would split Se 4p.", "The remaining notes are on the crystal's structure and ground state.", "Without a U, r²SCAN can turn an insulating sulfide or selenide with moments into a metal, as r²SCAN did GaV₄S₈ in our tests, though most such metals had no gap in HSE06 either.", "r²SCAN can give a metal moments that are too large, or that the real one lacks, and can choose the wrong order."], "values": {"filled_shells": {"Ni 3d": {"electrons_per_atom": 8.6, "centre_eV": -2.72, "lower_mark_eV": -4.6, "upper_mark_eV": -1.4}, "Fe 3d": {"electrons_per_atom": 6.3, "centre_eV": -4.09, "lower_mark_eV": -5.6, "upper_mark_eV": -1.3}, "Se 4p": {"electrons_per_atom": 4.7, "centre_eV": -3.63, "lower_mark_eV": -6.1, "upper_mark_eV": -1.0}}, "states_at_the_fermi_level_per_eV_per_atom": 0.45, "mean_states_per_eV_per_atom_in_ranges_from_the_fermi_level": {"−1.5 to 0 eV": 0.54, "−0.3 to 0 eV": 0.37, "0 to 0.3 eV": 0.79, "0 to 1.5 eV": 0.86}, "shares_at_the_fermi_level_percent": {"Fe 3d": 55, "Se 4p": 35, "Ni 3d": 6, "the rest": 4}, "states_at_the_fermi_level_per_eV_per_atom_of_its_element": {"Ni 3d": 0.2, "Fe 3d": 0.86, "Se 4p": 0.27}}, "structure": {"cell": {"a": 12.952, "b": 3.602, "c": 6.238, "beta": 117.1}, "sites": [["Ni", "2a", 0, 0, 0], ["Fe", "2a", 0.2603, 0, 0.2873], ["Fe", "2a", 0.5217, 0, 0.5807], ["Se", "2a", 0.1474, 0, 0.8402], ["Se", "2a", 0.3771, 0, 0.7337], ["Se", "2a", 0.6221, 0, 0.3005], ["Se", "2a", 0.8958, 0, 0.2561]], "relaxed_in": "r²SCAN", "starting_structure": "a calculated one from the Alexandria database"}, "ground_state": {"method": "r²SCAN", "program": "our DFT code", "energy_above_hull_meV_per_atom": 84, "magnetic_order": "ferrimagnetic"}, "notes_on_the_results": {"notes": ["Within 1.5 eV of the Fermi level the density of states, per eV and atom and averaged over about 0.1 eV, is highest (1.16) at +0.50 eV. Within 1.5 eV of the Fermi level it is lowest (0.36) at −0.15 eV."]}, "run_times": {"this_property": ["Our DFT code, r²SCAN single point with density of states (7 atoms, 700 k-points, 4,332-point k-mesh for the density of states, spin-polarised): 5.7 min on 16 vCPUs (Intel Xeon)."]}}